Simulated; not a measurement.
{"series": "GaN with n Mg on cation sites and n O on anion sites, in a cell of 48 formula units, stress-free", "what_changes": "the number n", "about": "These values are gathered from the members' own records, and the series may have further members that aren't given here. A pair of members is compared in the methods that have both. The methods disagree on it if two put it in opposite orders, each by more than any stated margin, and it's otherwise too close to tell if one is within that margin. Signs are counted likewise. A percentage is null where the mean size is within the margin. Agreement between methods doesn't show that they're right.", "quantities": [{"quantity": "the rock salt phase's energy over the wurtzite phase's, in meV per formula unit", "methods_and_checks": ["DFT, from structures that the learned potential PET-MAD proposed. Each semilocal functional has its own relaxations, and any other method is a single point on those of r²SCAN+rVV10. Rock salt's cations are always quasi-random. The nearest checks against measurements follow, for r²SCAN+rVV10. The dopant's share past which rock salt is lower than wurtzite, against where it first appears in films: 33% off on 4 values (mark 25%). This missed our marks. It's 49% against 35 to 40% in AlScN, 37% against 58% in ZnMgO, and 19% against 30% in AlCrN."], "members": [{"member": "n = 0 (Ga48N48)", "r²SCAN+rVV10": 891.3, "r²SCAN": 947.1, "PBEsol": 860.5, "LDA": 880.6, "HSE06": 955.1, "RPA@r²SCAN": 882.7}, {"member": "n = 1 (Ga47MgN47O)", "r²SCAN+rVV10": 851.6, "r²SCAN": 906.9, "PBEsol": 822.0, "LDA": 840.1, "HSE06": 916.1}, {"member": "n = 2 (Ga46Mg2N46O2)", "r²SCAN+rVV10": 811.1, "r²SCAN": 866.0, "PBEsol": 782.8, "LDA": 798.9, "HSE06": 876.3}, {"member": "n = 4 (Ga44Mg4N44O4)", "r²SCAN+rVV10": 737.3, "r²SCAN": 791.5, "PBEsol": 711.7, "LDA": 724.2, "HSE06": 803.5}], "agreement": {"margin": 2.0, "all methods": {"on_each_member's_sign": {"agree": 4, "disagree": 0}, "on_each_pair's_order": {"agree": 6, "disagree": 0}}, "r²SCAN against r²SCAN+rVV10": {"on_each_member's_sign": {"agree": 4, "disagree": 0}, "on_each_pair's_order": {"agree": 6, "disagree": 0}, "mean_difference": 55.1, "mean_absolute_difference_as_percent_of_the_mean_size": 6.7, "mean_absolute_difference_in_changes_between_members_as_percent_of_their_mean_size": 1.0}, "PBEsol against r²SCAN+rVV10": {"on_each_member's_sign": {"agree": 4, "disagree": 0}, "on_each_pair's_order": {"agree": 6, "disagree": 0}, "mean_difference": -28.6, "mean_absolute_difference_as_percent_of_the_mean_size": 3.5, "mean_absolute_difference_in_changes_between_members_as_percent_of_their_mean_size": 3.4}, "LDA against r²SCAN+rVV10": {"on_each_member's_sign": {"agree": 4, "disagree": 0}, "on_each_pair's_order": {"agree": 6, "disagree": 0}, "mean_difference": -11.9, "mean_absolute_difference_as_percent_of_the_mean_size": 1.4, "mean_absolute_difference_in_changes_between_members_as_percent_of_their_mean_size": 1.6}, "HSE06 against r²SCAN+rVV10": {"on_each_member's_sign": {"agree": 4, "disagree": 0}, "on_each_pair's_order": {"agree": 6, "disagree": 0}, "mean_difference": 64.9, "mean_absolute_difference_as_percent_of_the_mean_size": 7.9, "mean_absolute_difference_in_changes_between_members_as_percent_of_their_mean_size": 1.6}}}, {"quantity": "the wurtzite phase's gap, in eV", "methods_and_checks": ["DFT, from structures that the learned potential PET-MAD proposed. Each semilocal functional has its own relaxations, and any other method is a single point on those of r²SCAN+rVV10. The gap counts a defect's level. The nearest checks against measurements follow. The HSE06 gap, against AlScN, AlBN, AlYN and ZnMgO films: 12% off on 13 values (mark 10%); the changes are 39% off; 7 of 8 go the right way. This missed our marks."], "members": [{"member": "n = 0 (Ga48N48)", "r²SCAN+rVV10": 2.37, "r²SCAN": 2.36, "PBEsol": 1.89, "LDA": 2.13, "HSE06": 3.26, "G₀W₀@r²SCAN": 3.6}, {"member": "n = 1 (Ga47MgN47O)", "r²SCAN+rVV10": 2.33, "r²SCAN": 2.33, "PBEsol": 1.85, "LDA": 2.08, "HSE06": 3.23}, {"member": "n = 2 (Ga46Mg2N46O2)", "r²SCAN+rVV10": 2.29, "r²SCAN": 2.29, "PBEsol": 1.8, "LDA": 2.03, "HSE06": 3.18}, {"member": "n = 4 (Ga44Mg4N44O4)", "r²SCAN+rVV10": 2.3, "r²SCAN": 2.3, "PBEsol": 1.82, "LDA": 2.04, "HSE06": 3.19}], "agreement": {"margin": 0.03, "all methods": {"on_each_member's_sign": {"agree": 4, "disagree": 0}, "on_each_pair's_order": {"agree": 3, "disagree": 0, "too_close_to_tell": 3}}, "r²SCAN against r²SCAN+rVV10": {"on_each_member's_sign": {"agree": 4, "disagree": 0}, "on_each_pair's_order": {"agree": 3, "disagree": 0, "too_close_to_tell": 3}, "mean_difference": -0.0025, "mean_absolute_difference_as_percent_of_the_mean_size": 0.1, "mean_absolute_difference_in_changes_between_members_as_percent_of_their_mean_size": 11.1}, "PBEsol against r²SCAN+rVV10": {"on_each_member's_sign": {"agree": 4, "disagree": 0}, "on_each_pair's_order": {"agree": 4, "disagree": 0, "too_close_to_tell": 2}, "mean_difference": -0.482, "mean_absolute_difference_as_percent_of_the_mean_size": 20.8, "mean_absolute_difference_in_changes_between_members_as_percent_of_their_mean_size": 11.1}, "LDA against r²SCAN+rVV10": {"on_each_member's_sign": {"agree": 4, "disagree": 0}, "on_each_pair's_order": {"agree": 4, "disagree": 0, "too_close_to_tell": 2}, "mean_difference": -0.253, "mean_absolute_difference_as_percent_of_the_mean_size": 10.9, "mean_absolute_difference_in_changes_between_members_as_percent_of_their_mean_size": 25.9}, "HSE06 against r²SCAN+rVV10": {"on_each_member's_sign": {"agree": 4, "disagree": 0}, "on_each_pair's_order": {"agree": 3, "disagree": 0, "too_close_to_tell": 3}, "mean_difference": 0.892, "mean_absolute_difference_as_percent_of_the_mean_size": 38.4, "mean_absolute_difference_in_changes_between_members_as_percent_of_their_mean_size": 11.1}}}, {"quantity": "the barrier to uniform reversal by the layered hexagonal structure, in meV per formula unit", "methods_and_checks": ["DFT, from structures that the learned potential PET-MAD proposed. Each semilocal functional has its own relaxations, and any other method is a single point on those of r²SCAN+rVV10. A barrier is its top over the starting state, so it leaves out the larger climb from any lower structure on the way. Barriers have no measured values. The nearest checks against measurements follow, for r²SCAN+rVV10. The steepest slope of a uniform reversal's energy against its polarisation, in stress-free cells, against alloy films' coercive fields: 4.0 times as large on 9 values (mark 50%). This missed our marks. In clamped AlScN it's 6 times. Films switch by nuclei and moving walls. That slope's relative changes, against those of coercive fields: the changes are 39% off; 12 of 14 go the right way. This met our marks."], "members": [{"member": "n = 0 (Ga48N48)", "r²SCAN+rVV10": 490.2, "r²SCAN": 495.4, "PBEsol": 468.1, "LDA": 487.0, "HSE06": 489.7, "RPA@r²SCAN": 488.3}, {"member": "n = 1 (Ga47MgN47O)", "r²SCAN+rVV10": 467.9, "r²SCAN": 473.6, "PBEsol": 447.0, "LDA": 464.7, "HSE06": 468.5}, {"member": "n = 2 (Ga46Mg2N46O2)", "r²SCAN+rVV10": 445.4, "r²SCAN": 451.5, "PBEsol": 425.6, "LDA": 442.0, "HSE06": 447.0}, {"member": "n = 4 (Ga44Mg4N44O4)", "r²SCAN+rVV10": 412.1, "r²SCAN": 419.1, "PBEsol": 393.9, "LDA": 408.4, "HSE06": 415.7}], "agreement": {"margin": 2.0, "all methods": {"on_each_member's_sign": {"agree": 4, "disagree": 0}, "on_each_pair's_order": {"agree": 6, "disagree": 0}}, "r²SCAN against r²SCAN+rVV10": {"on_each_member's_sign": {"agree": 4, "disagree": 0}, "on_each_pair's_order": {"agree": 6, "disagree": 0}, "mean_difference": 6.0, "mean_absolute_difference_as_percent_of_the_mean_size": 1.3, "mean_absolute_difference_in_changes_between_members_as_percent_of_their_mean_size": 2.3}, "PBEsol against r²SCAN+rVV10": {"on_each_member's_sign": {"agree": 4, "disagree": 0}, "on_each_pair's_order": {"agree": 6, "disagree": 0}, "mean_difference": -20.2, "mean_absolute_difference_as_percent_of_the_mean_size": 4.5, "mean_absolute_difference_in_changes_between_members_as_percent_of_their_mean_size": 5.0}, "LDA against r²SCAN+rVV10": {"on_each_member's_sign": {"agree": 4, "disagree": 0}, "on_each_pair's_order": {"agree": 6, "disagree": 0}, "mean_difference": -3.38, "mean_absolute_difference_as_percent_of_the_mean_size": 0.7, "mean_absolute_difference_in_changes_between_members_as_percent_of_their_mean_size": 0.7}, "HSE06 against r²SCAN+rVV10": {"on_each_member's_sign": {"agree": 4, "disagree": 0}, "on_each_pair's_order": {"agree": 6, "disagree": 0}, "mean_difference": 1.33, "mean_absolute_difference_as_percent_of_the_mean_size": 0.3, "mean_absolute_difference_in_changes_between_members_as_percent_of_their_mean_size": 5.2}}}, {"quantity": "the barrier on the lowest free path found, in meV per formula unit", "methods_and_checks": ["DFT, from structures that the learned potential PET-MAD proposed. Each semilocal functional has its own relaxations, and any other method is a single point on those of r²SCAN+rVV10. A barrier is its top over the starting state, so it leaves out the larger climb from any lower structure on the way. On a free path the rows of atoms needn't reverse in step, so its barrier depends on the cell's size. The main method is r²SCAN+rVV10. The other methods have only the saddle that is highest in the main one. Barriers have no measured values. The nearest checks against measurements follow, for r²SCAN+rVV10. The steepest slope of a uniform reversal's energy against its polarisation, in stress-free cells, against alloy films' coercive fields: 4.0 times as large on 9 values (mark 50%). This missed our marks. In clamped AlScN it's 6 times. Films switch by nuclei and moving walls. That slope's relative changes, against those of coercive fields: the changes are 39% off; 12 of 14 go the right way. This met our marks."], "members": [{"member": "n = 0 (Ga48N48)", "r²SCAN+rVV10": 126.2, "r²SCAN": 120.0, "PBEsol": 118.5, "LDA": 126.6, "HSE06": 116.4}, {"member": "n = 1 (Ga47MgN47O)", "r²SCAN+rVV10": 117.1, "r²SCAN": 111.2, "PBEsol": 110.0, "LDA": 117.3, "HSE06": 107.7}, {"member": "n = 2 (Ga46Mg2N46O2)", "r²SCAN+rVV10": 113.8, "r²SCAN": 107.8, "PBEsol": 106.6, "LDA": 114.0, "HSE06": 104.2}, {"member": "n = 4 (Ga44Mg4N44O4)", "r²SCAN+rVV10": 108.4, "r²SCAN": 102.3, "PBEsol": 101.2, "LDA": 108.6, "HSE06": 98.7}], "agreement": {"margin": 2.0, "all methods": {"on_each_member's_sign": {"agree": 4, "disagree": 0}, "on_each_pair's_order": {"agree": 6, "disagree": 0}}, "r²SCAN against r²SCAN+rVV10": {"on_each_member's_sign": {"agree": 4, "disagree": 0}, "on_each_pair's_order": {"agree": 6, "disagree": 0}, "mean_difference": -6.05, "mean_absolute_difference_as_percent_of_the_mean_size": 5.2, "mean_absolute_difference_in_changes_between_members_as_percent_of_their_mean_size": 1.8}, "PBEsol against r²SCAN+rVV10": {"on_each_member's_sign": {"agree": 4, "disagree": 0}, "on_each_pair's_order": {"agree": 6, "disagree": 0}, "mean_difference": -7.3, "mean_absolute_difference_as_percent_of_the_mean_size": 6.3, "mean_absolute_difference_in_changes_between_members_as_percent_of_their_mean_size": 3.2}, "LDA against r²SCAN+rVV10": {"on_each_member's_sign": {"agree": 4, "disagree": 0}, "on_each_pair's_order": {"agree": 6, "disagree": 0}, "mean_difference": 0.25, "mean_absolute_difference_as_percent_of_the_mean_size": 0.2, "mean_absolute_difference_in_changes_between_members_as_percent_of_their_mean_size": 1.1}, "HSE06 against r²SCAN+rVV10": {"on_each_member's_sign": {"agree": 4, "disagree": 0}, "on_each_pair's_order": {"agree": 6, "disagree": 0}, "mean_difference": -9.62, "mean_absolute_difference_as_percent_of_the_mean_size": 8.3, "mean_absolute_difference_in_changes_between_members_as_percent_of_their_mean_size": 2.3}}}, {"quantity": "the polarisation that reverses by the layered hexagonal structure, in μC/cm²", "methods_and_checks": ["DFT, from structures that the learned potential PET-MAD proposed. Each semilocal functional has its own relaxations, and any other method is a single point on those of r²SCAN+rVV10. The nearest checks against measurements follow, for r²SCAN+rVV10. The polarisation, against the remanent one of AlScN, AlBN, AlYN, AlGdN, GaScN and ZnMgO films: 7% off on 15 values (mark 10%); the changes are 37% off; 6 of 6 go the right way. This met our marks."], "members": [{"member": "n = 0 (Ga48N48)", "r²SCAN+rVV10": 134.2, "r²SCAN": 133.5, "PBEsol": 133.7, "LDA": 136.6}, {"member": "n = 1 (Ga47MgN47O)", "r²SCAN+rVV10": 132.5, "r²SCAN": 131.9, "PBEsol": 132.1, "LDA": 134.9}, {"member": "n = 2 (Ga46Mg2N46O2)", "r²SCAN+rVV10": 130.9, "r²SCAN": 130.3, "PBEsol": 130.5, "LDA": 133.2}, {"member": "n = 4 (Ga44Mg4N44O4)", "r²SCAN+rVV10": 128.4, "r²SCAN": 127.8, "PBEsol": 127.9, "LDA": 130.7}], "agreement": {"margin": 0.3, "all methods": {"on_each_member's_sign": {"agree": 4, "disagree": 0}, "on_each_pair's_order": {"agree": 6, "disagree": 0}}, "r²SCAN against r²SCAN+rVV10": {"on_each_member's_sign": {"agree": 4, "disagree": 0}, "on_each_pair's_order": {"agree": 6, "disagree": 0}, "mean_difference": -0.625, "mean_absolute_difference_as_percent_of_the_mean_size": 0.5, "mean_absolute_difference_in_changes_between_members_as_percent_of_their_mean_size": 1.6}, "PBEsol against r²SCAN+rVV10": {"on_each_member's_sign": {"agree": 4, "disagree": 0}, "on_each_pair's_order": {"agree": 6, "disagree": 0}, "mean_difference": -0.45, "mean_absolute_difference_as_percent_of_the_mean_size": 0.3, "mean_absolute_difference_in_changes_between_members_as_percent_of_their_mean_size": 2.1}, "LDA against r²SCAN+rVV10": {"on_each_member's_sign": {"agree": 4, "disagree": 0}, "on_each_pair's_order": {"agree": 6, "disagree": 0}, "mean_difference": 2.35, "mean_absolute_difference_as_percent_of_the_mean_size": 1.8, "mean_absolute_difference_in_changes_between_members_as_percent_of_their_mean_size": 2.1}}}]}